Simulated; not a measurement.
{"formula": "C14H16N14Zn", "space_group": "C2/m", "property": "Seebeck coefficient against doping and temperature", "of": {"carriers": "holes"}, "method": {"name": "Boltzmann equation at a constant relaxation time, on HSE06's bands with spin–orbit coupling, as our own script fitted them to its levels and r²SCAN's", "program": "The DFT code and BoltzTraP2 26.3.1", "known_error": "In our only tests with gaps over 1 eV in r²SCAN, on three oxides and TiCoSb, whose gaps reach 2.2 eV, it fell short of all 14 measured coefficients, typically by a third."}, "notes": ["BoltzTraP2 interpolated the bands from 67 k-points that symmetry leaves distinct, and misses further points near the edges by about 1 meV.", "Each mass is that of one parabolic band with as many holes and the same conductivity or Seebeck coefficient.", "The values without an axis are for grains of all orientations side by side. In so low a symmetry the axes are the conductivity's principal ones, which are found anew at each doping and temperature.", "While one sign of carrier conducts, the coefficient depends on how the relaxation time changes with energy, and not on its length. The second set of values has scattering in proportion to the density of states, which in doped crystals missed measurements by more, nearly always falling short, and sometimes had the wrong sign.", "The highest power factor is sought among the dopings of 10¹⁷ to 10²¹ per cm³ that give the coefficient the carriers' own sign, and leave the Fermi level within 0.5 eV of the gap.", "Doping only moves the Fermi level in the static crystal's bands, which is crude at 10²¹ per cm³. Phonon drag and polarons are left out, and whether the crystal can be so doped or so heated isn't calculated.", "The remaining notes are on the crystal's structure and ground state.", "r²SCAN makes azides too stable beside N₂. So an azide can seem stable though the real one would release energy by giving off N₂.", "The gap in r²SCAN+rVV10 is typically 20 to 30% too narrow, by our tests."], "caution": "Some of these results are doubtful; see the notes after them.", "structure": {"cell": {"a": 16.014, "b": 9.037, "c": 6.915, "beta": 109.72}, "sites": [["Zn", "2a", 0, 0, 0], ["C", "4i", 0.2841, 0, 0.9599], ["C", "8j", 0.0943, 0.192, 0.7516], ["C", "8j", 0.1243, 0.2786, 0.0586], ["C", "8j", 0.1466, 0.3131, 0.7639], ["N", "4i", 0.0783, 0, 0.3205], ["N", "4i", 0.1566, 0, 0.3883], ["N", "4i", 0.234, 0, 0.4602], ["N", "8j", 0.0812, 0.171, 0.9364], ["N", "8j", 0.1651, 0.3674, 0.9599], ["H", "4i", 0.2252, 0, 1.005], ["H", "4i", 0.265, 0, 0.7928], ["H", "8j", 0.0658, 0.1196, 0.6225], ["H", "8j", 0.1286, 0.2956, 0.2162], ["H", "8j", 0.174, 0.3641, 0.6572]], "relaxed_in": "r²SCAN+rVV10", "starting_structure": "a measured one from the Crystallography Open Database"}, "values": {"net_doping_per_cm3": [1e+18, 1e+19, 1e+20, 1e+21], "seebeck_coefficient_microvolt_per_K": {"300 K": [726, 528, 329, 123], "600 K": [763, 565, 366, 162], "900 K": [785, 587, 388, 186]}, "seebeck_coefficient_with_scattering_by_density_of_states_microvolt_per_K": {"300 K": [718, 520, 320, 112], "600 K": [753, 554, 356, 151], "900 K": [780, 582, 383, 181]}, "seebeck_coefficient_by_axis_microvolt_per_K": {"best conducting": {"300 K": [720, 521, 322, 111], "600 K": [750, 551, 352, 147], "900 K": [771, 573, 374, 170]}, "second": {"300 K": [727, 528, 330, 127], "600 K": [769, 571, 372, 170], "900 K": [792, 594, 395, 193]}, "third": {"300 K": [759, 561, 363, 167], "600 K": [797, 599, 400, 198], "900 K": [814, 615, 416, 214]}}, "conductivity_over_relaxation_time_1e18_per_ohm_m_s": {"300 K": [0.0028, 0.028, 0.27, 2.3], "600 K": [0.0015, 0.015, 0.15, 1.3], "900 K": [0.00098, 0.0098, 0.096, 0.85]}, "conductivity_over_relaxation_time_by_axis_1e18_per_ohm_m_s": {"best conducting": {"300 K": [0.005, 0.049, 0.49, 4.0], "600 K": [0.0025, 0.025, 0.24, 2.0], "900 K": [0.0015, 0.015, 0.15, 1.3]}, "second": {"300 K": [0.0023, 0.023, 0.23, 1.9], "600 K": [0.0013, 0.013, 0.13, 1.1], "900 K": [0.00088, 0.0088, 0.087, 0.78]}, "third": {"300 K": [0.00099, 0.0099, 0.098, 0.92], "600 K": [0.00072, 0.0072, 0.072, 0.67], "900 K": [0.00054, 0.0054, 0.054, 0.5]}}, "fermi_level_below_the_valence_band_top_eV": {"300 K": [-0.18, -0.12, -0.06, 0.01], "600 K": [-0.4, -0.28, -0.16, -0.03], "900 K": [-0.63, -0.45, -0.27, -0.09]}, "conductivity_mass_in_electron_masses": {"300 K": [10, 10, 10, 12], "600 K": [19, 19, 19, 22], "900 K": [29, 29, 29, 33]}, "seebeck_mass_in_electron_masses": {"300 K": [6.1, 6.1, 5.9, 4.6], "600 K": [4.0, 4.0, 4.0, 3.4], "900 K": [3.2, 3.2, 3.2, 2.8]}, "highest_power_factor_over_relaxation_time_1e10_W_per_m_K2_s": {"300 K": 4.4, "600 K": 3.6, "900 K": 3.0}, "doping_at_that_power_factor_per_cm3": {"300 K": 4e+20, "600 K": 7e+20, "900 K": 8e+20}, "seebeck_coefficient_at_that_power_factor_microvolt_per_K": {"300 K": 197, "600 K": 201, "900 K": 203}, "gap_of_these_bands_eV": 4.78}, "ground_state": {"method": "r²SCAN+rVV10", "program": "dft", "energy_above_hull_meV_per_atom": 251, "magnetic_order": "none"}, "notes_on_the_results": {"notes": ["The holes are so heavy that they may hop rather than move in bands, which the calculation assumes.", "The bands are r²SCAN's, corrected by a fit to HSE06's own levels at 34 k-points. Near the edges the fit misses a point that is left out of it by about 6 meV, on average.", "The bands have a gap of 4.78 eV, against a gap of 3.80 eV in r²SCAN with spin–orbit coupling.", "Within 0.3 eV of their top, the valence bands have maxima at a point near k = (0.25, 0, 0.15) (one valley), at the zone-boundary point k = (0, 0, 0.5) (one valley, 0.07 eV lower) and at the zone-boundary point k = (1, 0, 0) (one valley, 0.14 eV lower). Here k is in the reciprocal axes of the conventional cell. Valleys with a barrier of under 15 meV between them count as one."]}, "run_times": {"this_property": ["r²SCAN single point, 2 runs (45 atoms): 8 s (24 k-points) and 10 s (80 k-points) on 16 vCPUs (AMD EPYC).", "r²SCAN single point with band energies, 2 runs (45 atoms, 24 k-points): 9 s (bands at 15 k-points) and 13 s (bands at 65 k-points) on 16 vCPUs (AMD EPYC).", "r²SCAN+SOC single point with band energies, 4 runs (45 atoms, 24 k-points): from 16 s (bands at 9 k-points) to 45 s (bands at 69 k-points) on 16 vCPUs (AMD EPYC), summing to 1.7 min.", "Gaussian-process model of a hybrid's correction to the bands, 3 runs: 1 to 2 s each on 4 vCPUs (AMD EPYC), summing to 4 s.", "HSE06+SOC single point with band energies, 2 runs (45 atoms, 9 k-points, light settings): 2.8 min (bands at 12 k-points) and 4.0 min (bands at 18 k-points) on 32 vCPUs (Intel Xeon).", "BoltzTraP2, band interpolation and Boltzmann transport (45 atoms, 15 bands, 67 irreducible k-points): 4 s on 4 vCPUs (AMD EPYC).", "BoltzTraP2, band interpolation and search for valleys (45 atoms, 15 bands, 67 irreducible k-points): 2 s on 4 vCPUs (AMD EPYC).", "Together these used 4.3 vCPU-hours."]}}